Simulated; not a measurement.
{"formula": "ScTi4S8", "space_group": "R-3m", "property": "optical response and colour of a metal", "method": {"name": "r²SCAN", "program": "dft", "known_error": "In our tests on 21 metals, its reflectance near 633 nm missed the measured one by 4 percentage points in the median, but by 19 to 28 in copper, TiN and AuAl₂, and in an earlier test by 38 in VN."}, "notes": ["The spectrum is that of independent particles, without local fields or spin–orbit coupling. The free electrons' damping isn't calculated, but taken as 0.1 eV. The transitions between bands are smeared by 0.1 eV, and their lifetimes, which would smooth peaks and dips, are left out.", "A reflectance is a flat surface's at normal incidence, and the colour is that of its mirror reflection in daylight. They and ε are means over polarisations. The film is free-standing and has that mean ε, and the sunlight is AM1.5G. The sphere is far smaller than the wavelength, and a value for a range is a mean over photon energy. The dip is the lowest clear local minimum from 390 to 750 nm, and its place is only rough.", "The lowest plasmon is taken as the first energy at which ε₁ rises through zero with an ε₂ under 2, or under 5 if that zero is sharp. The strongest peak of energy loss can lie far higher."], "values": {"unscreened_plasma_energy_of_free_electrons_eV": 3.12, "least_unscreened_plasma_energy_over_polarisations_eV": 1.82, "polarisation_of_plasmon_and_onset": "across c", "lowest_plasmon_eV": 7.52, "interband_onset_eV": null, "reflectance_percent": {"450 nm": 20, "550 nm": 42, "633 nm": 40, "650 nm": 39}, "permittivity_at_633_nm": {"ε1": 7.3, "ε2": 12}, "dip_in_reflectance": {"wavelength_nm": 440, "reflectance_percent": 20}, "interband_ε2": {"0.5 eV": 10, "0.75 eV": 3.2, "1 eV": 2.4, "1.25 eV": 4.4, "1.5 eV": 7.0, "2 eV": 12, "3 eV": 3.8, "5 eV": 10}, "colour_CIELAB": {"L*": 69, "a*": -3, "b*": 27, "C*": 27}, "sunlight_absorbed_by_an_opaque_piece_percent": 64, "daylight_through_a_10_nm_film_percent": 45, "width_of_hyperbolic_range_eV": 0.24, "absorption_of_a_small_sphere_in_water_um2_per_um3": {"400 to 700 nm": 17, "700 to 1350 nm": 7.7}, "mean_interband_ε2_from_800_to_2500_nm": 4.6}, "structure": {"cell": {"a": 6.87, "c": 18.087}, "sites": [["Sc", "3a", 0, 0, 0], ["Ti", "3b", 0, 0, 0.5], ["Ti", "9d", 0.5, 0, 0.5], ["S", "6c", 0, 0, 0.2433], ["S", "18h", 0.1647, 0.8353, 0.5802]], "relaxed_in": "r²SCAN", "starting_structure": "a calculated one from the Alexandria database"}, "ground_state": {"method": "r²SCAN", "program": "dft", "energy_above_hull_meV_per_atom": 7, "magnetic_order": "none"}, "notes_on_the_results": {"notes": ["The DFT code found the electrons' ground state again for the spectrum, with its own PAW datasets, at the structure that an earlier build had relaxed. The spectrum's ε₁ includes, at each photon energy, the part from the empty bands above those that are summed, and from the atoms' cores where their datasets allow that.", "The free electrons' plasma energy is 3.12 eV (3.6 across c and 1.8 along c). The plasmon is given for light polarised across c, where the crystal conducts best. That polarisation's ε₁ first rises through zero at 1.06 eV, but with an ε₂ of 4.2 that is too damped to count as a plasmon. With such a loss a zero counts only if its width is under a fifth of its energy, and this one's width is 0.21 eV, which depends on the assumed damping. The lowest zero that is sharp, or has little loss, is the plasmon at 7.52 eV. By axis, the lowest plasmons are: 7.52 eV (a zero at 1.06 eV is too damped) across c and none under 8 eV (a zero at 0.65 eV is too damped) along c.", "Up to 8 eV, the mean ε₂ of the transitions between bands has local peaks of 12 at 2.0 eV and 11 at 4.7 eV. For light polarised across c, the ε₂ of the transitions between bands is already over 1 at 0.3 eV, the lowest energy that is looked at, so no onset is given. A clear window, in which it stays under 1 just above the plasmon, is looked for only where the plasmon lies under 5 eV.", "At 633 nm, depending on the polarisation, it reflects 42% across c and 38% along c, a contrast of 4 points.", "Between 0.5 and 5 eV, a small sphere of it in water absorbs with its most prominent peak at 2.39 eV, where its cross-section for each volume is 30 μm² per μm³ and ε is −0.72 + 5.3i for the polarisation that absorbs most. By 5 eV that cross-section has risen further, to 41. The sphere's plasmon needs ε₁ near −3.5 and a small ε₂.", "From 0.71 eV to 0.95 eV the crystal is hyperbolic: ε₁ is negative for one polarisation and positive for another, and in both larger in size than ε₂. The loss matters least at 0.78 eV, where ε is −15 + 6.6i across c and 3.6 + 1.6i along c. Its lower end is set by the positive ε₁, and just beyond it ε is 1.7 + 1.9i along c. Its upper end is set by the negative ε₁, and just beyond it ε is −4.3 + 4.4i across c."]}, "run_times": {"this_property": ["r²SCAN single point with independent-particle optics (13 atoms, 320 k-points, 98 empty bands, k·p interpolation between the k-points): 23 s on 16 vCPUs (Intel Xeon)."]}}